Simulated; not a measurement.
{"formula": "HfRuIrGa", "space_group": "F-43m", "property": "orbital make-up of the electronic states", "method": {"name": "r²SCAN, with Löwdin's projections of the states", "program": "our DFT code", "known_error": "In our tests on 61 crystals, our DFT code and VASP agreed within 0.05 eV on a centre and 1 point on a share nine times in ten, but another choice of orbitals often changes a share by 10 to 60% of itself, and typically moves a centre by 0.1 eV, or by 0.3 for an early metal's d and 0.7 for a metal's p."}, "notes": ["Our DFT code projects the states on free atoms' orbitals, made orthogonal by Löwdin's method, and our own script averages over energy, so counts and shares are approximate.", "A shell's centre is the mean energy of the middle 80% of its filled states, over all its element's atoms, and its marks are the means around their 10% and 90% points. Its count includes its share of the bonds, so a formally empty shell has one too.", "Energies are from the Fermi level, and states are counted down to −12 eV, or −17 for Hf 5d, Ga 4s and Ga 4p. A shell may have gaps between its marks, so its centre is a mean and needn't be a level. Weight in a distant band can pull a mark far out, and the centre too.", "Densities of states are of both spins, and are converged to about 5%, except beside narrow peaks and in dips. Those at the Fermi level are averaged over about 0.1 eV, so beside a steep edge they take in its tail.", "The rest of the states lies in shells that aren't named, such as most elements' outer s, or in no orbital, as between the atoms. Most metals' empty p shells aren't projected on, so their neighbours' counts and shares take in part of that weight.", "These states are calculated without spin–orbit coupling, which would split Hf 5d and Ir 5d."], "structure": {"cell": {"a": 6.254}, "sites": [["Hf", "4a", 0, 0, 0], ["Ru", "4c", 0.25, 0.25, 0.25], ["Ir", "4d", 0.75, 0.75, 0.75], ["Ga", "4b", 0.5, 0.5, 0.5]], "relaxed_in": "r²SCAN", "starting_structure": "a calculated one from the Open Quantum Materials Database"}, "values": {"filled_shells": {"Hf 5d": {"electrons_per_atom": 2.9, "centre_eV": -3.85, "lower_mark_eV": -6.9, "upper_mark_eV": -1.6}, "Ru 4d": {"electrons_per_atom": 7.4, "centre_eV": -2.88, "lower_mark_eV": -5.3, "upper_mark_eV": -1.6}, "Ir 5d": {"electrons_per_atom": 8.0, "centre_eV": -3.83, "lower_mark_eV": -5.6, "upper_mark_eV": -2.0}, "Ga 4s": {"electrons_per_atom": 1.1, "centre_eV": -8.06, "lower_mark_eV": -9.7, "upper_mark_eV": -2.5}, "Ga 4p": {"electrons_per_atom": 2.3, "centre_eV": -4.5, "lower_mark_eV": -6.8, "upper_mark_eV": -1.7}}, "states_at_the_fermi_level_per_eV_per_atom": 0.047, "mean_states_per_eV_per_atom_in_ranges_from_the_fermi_level": {"−1.5 to 0 eV": 0.24, "−0.3 to 0 eV": 0.018, "0 to 0.3 eV": 0.17, "0 to 1.5 eV": 0.6}, "shares_at_the_fermi_level_percent": {"Ru 4d": 51, "Ir 5d": 34, "Hf 5d": 9, "Ga 4p": 4, "the rest": 2}, "states_at_the_fermi_level_per_eV_per_atom_of_its_element": {"Hf 5d": 0.017, "Ru 4d": 0.096, "Ir 5d": 0.065, "Ga 4s": 0.0, "Ga 4p": 0.008}}, "ground_state": {"method": "r²SCAN", "program": "our DFT code", "energy_above_hull_meV_per_atom": 0, "magnetic_order": "none"}, "notes_on_the_results": {"notes": ["Within 1.5 eV of the Fermi level the density of states, per eV and atom and averaged over about 0.1 eV, is highest (1.13) at the lower end of that range. Within 1.5 eV of the Fermi level it is lowest (0.016) at −0.15 eV."]}, "run_times": {"this_property": ["Our DFT code, r²SCAN single point with density of states (4 atoms, 10×10×10 k-mesh, 18×18×18 k-mesh for the density of states): 21 s on 4 vCPUs (AMD EPYC)."]}}